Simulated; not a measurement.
{"formula": "NaTlPb2Br6", "space_group": "R3", "property": "effective masses", "method": {"name": "r²SCAN+rVV10 without spin–orbit coupling or phonons, as the bare bands' conductivity masses, averaged over each edge's carriers at 300 K", "program": "The DFT code and BoltzTraP2 26.3.1", "known_error": "Without spin–orbit coupling, masses in compounds of Tl, Pb, Bi, Po or At can be far off, and in our tests on two lead chalcogenides were about four times the measured ones or more."}, "notes": ["A carrier's mass is the harmonic mean over directions.", "The distance to the next band is the least at one k-point, among the states within 0.1 eV of the edge.", "Spin–orbit coupling on its heavy atoms can change the masses markedly.", "Coordinates of k are in the reciprocal axes of the conventional cell.", "The remaining notes are on the crystal's structure and ground state.", "Without spin–orbit coupling, the gap in r²SCAN+rVV10 of a halide of Tl or Pb is typically about 10% too narrow.", "With spin–orbit coupling a gap in r²SCAN+rVV10 is usually too narrow, so it needn't be nearer the real one than the gap without."], "structure": {"cell": {"a": 7.75, "c": 20.39}, "sites": [["Na", "3a", 0, 0, 0], ["Tl", "3a", 0, 0, 0.4855], ["Pb", "3a", 0, 0, 0.1989], ["Pb", "3a", 0, 0, 0.6894], ["Br", "9b", 0.0157, 0.3535, 0.2672], ["Br", "9b", 0.0695, 0.7122, 0.7659]], "relaxed_in": "r²SCAN+rVV10", "starting_structure": "a calculated one from the Alexandria database"}, "values": {"electron_mass_mₑ": 0.99, "electron_density_of_states_mass_mₑ": 2.8, "effective_density_of_conduction_states_at_300_K_per_cm3": 1.2e+20, "conduction_bottom_at": "near k = (0.07, 0.09, 0.31)", "distance_to_the_next_conduction_band_eV": 0.0, "hole_mass_mₑ": 0.64, "hole_masses_by_direction_mₑ": {"in the ab plane": 0.57, "along c": 0.87}, "hole_density_of_states_mass_mₑ": 0.61, "effective_density_of_valence_states_at_300_K_per_cm3": 1.2e+19, "valence_top_at": "Γ", "distance_to_the_next_valence_band_eV": 0.37}, "ground_state": {"method": "r²SCAN+rVV10", "program": "dft", "energy_above_hull_meV_per_atom": 63, "magnetic_order": "none"}, "run_times": {"this_property": ["r²SCAN+rVV10 single point with band energies, 3 runs (10 atoms, 3×3×3 k-mesh): from 12 s (bands at 1 k-point) to 24 s (bands at 29 k-points) on 4 vCPUs (Intel Xeon), summing to 56 s.", "r²SCAN+rVV10 single point with band energies, 4 runs (10 atoms, 3×3×3 k-mesh): from 13 s to 40 s (both of those: bands at 320 k-points) on 16 vCPUs, summing to 1.9 min.", "BoltzTraP2, band interpolation and Boltzmann transport (10 atoms, 5 bands, 512 irreducible k-points): 23 s on 4 vCPUs (AMD EPYC).", "Together these used 36 vCPU-minutes."]}}